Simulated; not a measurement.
{"material": "amorphous SiO₂/largely crystalline HfO₂ with an oxide layer of 75% Mg and 25% Ta", "family": "dipole layers between amorphous silica and largely crystalline hafnia", "design": {"dopant": "Mg", "codopant": "Ta", "share": 25}, "added_cations_1e14_per_cm2": {"Mg": 5.44, "Ta": 1.81}, "method": "Learned potentials made this structure. NEP89 quenched the two films, and PET-MAD relaxed them, and then, with every mass set to 25 u, melted the middle of the stack at 5000 K, held it at 3200 K for 4.5 ps, cooled it to 1400 K in 9 ps and then to 100 K, and relaxed it. r²SCAN at 500 eV (PAW, Γ point, dipole correction) then relaxed it for up to 12 steps, towards 0.12 eV/Å. Atoms tagged 0 stayed where the potentials put them, and those tagged 2 moved as one body. The undoped stacks' and crystalline oxides' values were calculated beforehand in the DFT code, with the same PAW files. A threshold shift is the vacuum step of a blank, which is the same stack with a layer of HfO₂, less this stack's.", "check_against_measurements": "This method missed its check: for six elements, differences between mean shifts were 0.32 V off, where 0.25 was allowed and predicting no change gives 0.44. That supports a large change's direction, and not its size. The other quantities are unchecked.", "limits": "There is no silicon channel, gate metal or fixed charge, and the layer was put at the interface by hand. The potentials have no explicit long-range electrostatics. PET-MAD's energies favour large dipoles more than r²SCAN's do, so it probably exaggerates differences between layers. The slab's free faces can set its gap. The melt's height is fixed by an assumed volume for each oxide, which the added thickness mostly repeats.", "note": "This is one small glass. Its step scatters from glass to glass by 0.6 to 1.2 V, depending on the layer, so only the mean of many is a prediction. A state's shares are as the DFT code divides it among the atoms, and another division would give other shares.", "zero_of_the_shifts": "The blank only adds HfO₂ to HfO₂, which should shift nothing, yet its vacuum step lies 0.26 ± 0.05 V from that of the stack with no layer, for an unknown cause. So the zero of these shifts is unsure by about that much, and those from the blank were mostly more negative than the measured ones.", "threshold_shift_of_all_cells_V": {"mean": -0.267, "standard_error": 0.081, "cells": 128, "mean_from_the_stack_with_no_layer": -0.003}, "r2SCAN": {"vacuum_step_hafnia_less_silica_eV": -1.254, "slab_gap_eV": 4.196, "highest_filled_state_shares": {"O": 0.94, "Si": 0.0, "Hf": 0.04, "Ta": 0.0, "Mg": 0.02}, "lowest_empty_state_shares": {"O": 0.36, "Si": 0.03, "Hf": 0.08, "Ta": 0.53, "Mg": 0.01}, "threshold_shift_V": -0.239, "largest_force_left_eV_per_angstrom": 0.082, "dopants": {"Mg": {"effective_coordination_number": 3.98, "oxygen_bond_angstrom": 2.008, "share_of_its_oxygens_on_Si": 0.19, "share_of_its_oxygens_on_Hf": 0.81}, "Ta": {"effective_coordination_number": 4.9, "oxygen_bond_angstrom": 1.937, "share_of_its_oxygens_on_Si": 0.56, "share_of_its_oxygens_on_Hf": 0.33}}, "Si_O_Si_bridges": 42, "oxygens_on_one_Si": 12, "O_O_bonds": 0}, "HSE06_on_that_structure": {"vacuum_step_hafnia_less_silica_eV": -1.375, "slab_gap_eV": 5.246}, "structure_from_the_learned_potentials": {"cell_angstrom": [10.5, 10.5, 29.0], "elements": "O Si Si O O Si Si O O Si O O Si O O O O O Si O O O O O O O O O Si O O Si O O O Si Si O O O Si O O O Si O O Si O O Si Si Si O Si O O O O Si O O Si Si Si O Si Si O O O O Hf Hf O Hf Hf O O O Hf Hf O O O O O O O O O O Hf O O O Hf Hf Hf O O O O O O Hf O Hf O O O O O O O O O Hf Hf Hf O O O Hf O O O Hf O O Hf Hf Hf O O Hf O O Hf O O Hf O Hf O Ta O O O Mg O Mg Mg Ta O Mg O O O Mg O O Mg", "tags": "1000101111101001001100001010101011101111000010000101110001101010001001101211121122121222121222211212211122211212112222212111111212112122221111221111111111111111111", "positions_angstrom": [[10.151, 0.17, 10.13], [2.773, 7.508, 6.339], [5.548, 6.995, 7.143], [3.584, 1.217, 8.084], [6.213, 0.312, 12.367], [3.217, 6.475, 8.849], [0.131, 4.886, 10.772], [3.007, 2.804, 12.737], [4.611, 10.153, 10.153], [6.08, 10.052, 10.889], [8.332, 2.528, 9.348], [2.497, 7.604, 7.938], [3.031, 1.69, 13.95], [8.548, 8.969, 6.181], [0.393, 4.509, 6.917], [8.832, 9.478, 12.053], [6.854, 7.806, 7.655], [10.115, 5.268, 9.28], [4.046, 1.081, 9.61], [5.78, 9.005, 14.139], [9.142, 8.653, 8.751], [6.147, 5.694, 6.381], [2.276, 0.732, 5.951], [8.913, 0.657, 7.718], [2.805, 1.69, 10.444], [10.33, 0.14, 5.574], [10.465, 0.84, 12.8], [8.212, 4.478, 7.625], [9.455, 0.418, 11.581], [4.796, 1.503, 5.801], [9.331, 4.137, 11.394], [2.027, 4.667, 6.871], [2.896, 6.788, 10.404], [7.562, 1.892, 14.757], [5.343, 1.993, 9.96], [0.05, 9.358, 9.172], [5.464, 3.598, 9.856], [2.042, 2.101, 15.11], [9.313, 3.713, 15.87], [2.122, 8.194, 12.556], [6.69, 4.342, 7.082], [7.545, 0.778, 5.458], [4.416, 7.71, 6.187], [2.776, 3.269, 6.461], [7.811, 3.122, 15.887], [5.593, 3.934, 8.224], [2.401, 5.958, 5.903], [9.656, 5.201, 7.733], [9.346, 6.672, 7.122], [6.782, 4.312, 15.441], [8.824, 0.057, 6.186], [2.81, 3.149, 11.17], [1.629, 7.442, 11.201], [0.92, 8.443, 10.161], [1.202, 10.078, 6.279], [2.55, 5.073, 8.359], [4.798, 6.534, 8.503], [1.406, 3.886, 10.856], [4.058, 4.075, 10.556], [6.364, 1.635, 6.214], [6.769, 3.913, 10.806], [6.475, 1.238, 7.797], [8.204, 3.103, 10.868], [3.366, 1.736, 6.568], [7.773, 1.135, 8.78], [0.888, 9.844, 7.869], [2.298, 9.125, 13.888], [8.456, 7.984, 7.447], [6.737, 3.186, 5.97], [0.778, 9.165, 14.628], [7.28, 0.06, 9.899], [1.851, 8.677, 5.685], [4.762, 3.313, 19.412], [4.569, 2.16, 23.117], [1.385, 1.572, 18.448], [7.969, 3.475, 19.299], [1.145, 8.273, 19.413], [2.818, 1.012, 23.541], [6.472, 2.109, 19.637], [3.202, 8.494, 15.083], [2.815, 10.077, 22.013], [6.321, 10.076, 22.012], [2.802, 4.19, 19.652], [4.568, 3.413, 21.535], [1.243, 6.88, 17.762], [6.32, 8.703, 23.482], [9.818, 8.702, 23.493], [8.079, 8.665, 21.53], [6.411, 7.491, 19.22], [2.816, 6.264, 23.542], [4.364, 1.689, 18.302], [4.568, 0.688, 21.726], [9.816, 4.822, 22.018], [8.068, 5.941, 21.722], [6.319, 1.011, 23.54], [0.901, 4.282, 17.676], [8.036, 8.642, 19.448], [4.568, 7.41, 23.114], [2.883, 5.619, 17.819], [1.06, 8.664, 21.53], [8.07, 3.415, 21.533], [9.94, 9.8, 19.915], [6.275, 6.971, 16.189], [8.006, 5.054, 17.976], [1.067, 0.692, 21.724], [2.815, 4.824, 22.02], [4.567, 5.938, 21.727], [0.892, 3.237, 19.422], [6.31, 4.638, 19.938], [6.32, 3.452, 23.488], [10.116, 1.064, 16.223], [8.07, 0.691, 21.721], [5.982, 10.475, 16.142], [9.625, 7.362, 19.131], [1.067, 3.413, 21.538], [2.814, 8.704, 23.481], [6.318, 6.263, 23.54], [8.07, 2.158, 23.115], [6.318, 4.825, 22.017], [4.989, 8.469, 16.103], [4.569, 8.663, 21.53], [4.561, 9.637, 17.855], [2.778, 9.714, 19.862], [6.177, 0.661, 18.191], [9.554, 6.824, 16.183], [9.559, 2.145, 19.215], [9.842, 4.599, 19.851], [8.07, 7.41, 23.113], [0.995, 9.474, 17.738], [9.814, 3.45, 23.491], [10.077, 0.469, 18.186], [9.897, 0.126, 14.52], [1.065, 7.411, 23.114], [4.187, 7.2, 17.638], [9.815, 6.259, 23.542], [9.818, 10.072, 22.015], [9.818, 1.007, 23.542], [1.066, 5.939, 21.726], [4.459, 8.315, 19.42], [2.816, 7.124, 19.751], [6.261, 9.921, 19.876], [9.872, 5.774, 17.81], [2.818, 3.453, 23.493], [1.067, 2.158, 23.12], [2.764, 0.124, 13.471], [7.344, 8.584, 12.994], [7.818, 6.952, 13.525], [3.089, 5.175, 15.98], [6.357, 8.506, 11.332], [6.237, 5.975, 18.03], [8.078, 9.873, 14.424], [4.89, 4.551, 15.834], [0.624, 2.93, 16.106], [6.234, 0.578, 14.355], [8.428, 1.718, 11.688], [2.898, 0.352, 18.24], [7.378, 2.427, 17.34], [0.565, 6.247, 11.55], [4.82, 4.557, 17.836], [7.852, 6.114, 15.318], [4.652, 1.649, 14.381], [8.132, 10.104, 18.032], [0.695, 8.023, 16.265]]}, "structure_after_r2SCAN": {"cell_angstrom": [10.5, 10.5, 29.0], "elements": "O Si Si O O Si Si O O Si O O Si O O O O O Si O O O O O O O O O Si O O Si O O O Si Si O O O Si O O O Si O O Si O O Si Si Si O Si O O O O Si O O Si Si Si O Si Si O O O O Hf Hf O Hf Hf O O O Hf Hf O O O O O O O O O O Hf O O O Hf Hf Hf O O O O O O Hf O Hf O O O O O O O O O Hf Hf Hf O O O Hf O O O Hf O O Hf Hf Hf O O Hf O O Hf O O Hf O Hf O Ta O O O Mg O Mg Mg Ta O Mg O O O Mg O O Mg", "tags": "1000101111101001001100001010101011101111000010000101110001101010001001101211121122121222121222211212211122211212112222212111111212112122221111221111111111111111111", "positions_angstrom": [[10.16, 0.174, 10.115], [2.773, 7.508, 6.339], [5.548, 6.995, 7.143], [3.584, 1.217, 8.084], [6.148, 0.243, 12.256], [3.217, 6.475, 8.849], [0.121, 4.85, 10.758], [2.902, 2.795, 12.723], [4.625, 10.095, 10.051], [6.084, 9.983, 10.791], [8.329, 2.529, 9.342], [2.497, 7.604, 7.938], [2.958, 1.643, 13.895], [8.548, 8.969, 6.181], [0.393, 4.509, 6.917], [8.875, 9.537, 12.135], [6.854, 7.806, 7.655], [10.115, 5.268, 9.28], [4.053, 1.049, 9.598], [5.677, 8.878, 13.949], [9.142, 8.653, 8.751], [6.147, 5.694, 6.381], [2.276, 0.732, 5.951], [8.913, 0.657, 7.718], [2.814, 1.629, 10.454], [10.33, 0.14, 5.574], [10.475, 0.913, 12.756], [8.212, 4.478, 7.625], [9.466, 0.455, 11.553], [4.796, 1.503, 5.801], [9.316, 4.124, 11.391], [2.027, 4.667, 6.871], [2.899, 6.762, 10.401], [7.49, 1.762, 14.557], [5.345, 1.966, 9.954], [0.05, 9.358, 9.172], [5.447, 3.572, 9.85], [2.03, 2.023, 15.108], [9.169, 3.65, 15.609], [2.109, 8.161, 12.494], [6.69, 4.342, 7.082], [7.545, 0.778, 5.458], [4.416, 7.71, 6.187], [2.776, 3.269, 6.461], [7.684, 3.022, 15.668], [5.593, 3.934, 8.224], [2.401, 5.958, 5.903], [9.656, 5.201, 7.733], [9.346, 6.672, 7.122], [6.634, 4.176, 15.199], [8.824, 0.057, 6.186], [2.774, 3.104, 11.145], [1.611, 7.399, 11.167], [0.899, 8.407, 10.138], [1.202, 10.078, 6.279], [2.55, 5.073, 8.359], [4.798, 6.534, 8.503], [1.376, 3.828, 10.785], [4.034, 4.023, 10.55], [6.364, 1.635, 6.214], [6.747, 3.904, 10.796], [6.475, 1.238, 7.797], [8.182, 3.102, 10.86], [3.366, 1.736, 6.568], [7.773, 1.135, 8.78], [0.888, 9.844, 7.869], [2.197, 9.11, 13.806], [8.456, 7.984, 7.447], [6.737, 3.186, 5.97], [0.658, 9.12, 14.472], [7.308, 0.032, 9.866], [1.851, 8.677, 5.685], [4.61, 3.185, 19.169], [4.426, 2.029, 22.876], [1.248, 1.421, 18.295], [7.828, 3.361, 19.056], [1.016, 8.156, 19.188], [2.675, 0.881, 23.3], [6.333, 1.994, 19.406], [3.079, 8.467, 14.998], [2.673, 9.947, 21.772], [6.178, 9.945, 21.771], [2.665, 4.063, 19.416], [4.426, 3.282, 21.294], [1.119, 6.758, 17.55], [6.178, 8.572, 23.241], [9.676, 8.571, 23.252], [7.937, 8.534, 21.289], [6.282, 7.369, 18.985], [2.674, 6.133, 23.301], [4.226, 1.555, 18.078], [4.426, 0.558, 21.485], [9.673, 4.691, 21.777], [7.925, 5.81, 21.481], [6.177, 0.88, 23.299], [0.77, 4.155, 17.444], [7.902, 8.52, 19.214], [4.425, 7.28, 22.873], [2.745, 5.481, 17.568], [0.918, 8.534, 21.289], [7.928, 3.284, 21.292], [9.796, 9.686, 19.682], [6.153, 6.818, 15.97], [7.878, 4.943, 17.724], [0.925, 0.561, 21.484], [2.672, 4.693, 21.779], [4.424, 5.807, 21.486], [0.754, 3.109, 19.191], [6.16, 4.523, 19.68], [6.177, 3.322, 23.247], [9.994, 0.992, 16.012], [7.928, 0.561, 21.48], [5.843, 10.334, 15.971], [9.491, 7.244, 18.921], [0.925, 3.282, 21.297], [2.672, 8.573, 23.24], [6.176, 6.132, 23.299], [7.928, 2.027, 22.874], [6.176, 4.694, 21.776], [4.891, 8.335, 15.93], [4.427, 8.532, 21.289], [4.437, 9.501, 17.661], [2.634, 9.584, 19.613], [6.045, 0.535, 17.997], [9.432, 6.714, 15.991], [9.416, 2.037, 18.976], [9.702, 4.482, 19.612], [7.927, 7.28, 22.872], [0.832, 9.353, 17.5], [9.671, 3.32, 23.25], [9.935, 0.359, 17.968], [9.733, 0.038, 14.34], [0.922, 7.281, 22.873], [4.065, 7.059, 17.434], [9.672, 6.128, 23.301], [9.676, 9.942, 21.774], [9.676, 0.877, 23.302], [0.923, 5.808, 21.485], [4.315, 8.171, 19.205], [2.674, 6.998, 19.542], [6.14, 9.798, 19.655], [9.751, 5.66, 17.613], [2.676, 3.322, 23.252], [0.925, 2.027, 22.879], [2.68, 0.096, 13.379], [7.313, 8.49, 12.922], [7.805, 6.846, 13.376], [2.947, 5.118, 15.717], [6.436, 8.449, 11.198], [6.098, 5.828, 17.822], [7.928, 9.722, 14.406], [4.752, 4.473, 15.571], [0.473, 2.859, 15.864], [6.125, 0.48, 14.217], [8.387, 1.705, 11.663], [2.756, 0.227, 17.979], [7.266, 2.324, 17.116], [0.573, 6.198, 11.544], [4.668, 4.407, 17.573], [7.759, 5.94, 15.149], [4.586, 1.598, 14.276], [7.995, 9.984, 17.802], [0.559, 7.902, 16.058]]}, "run_times": ["melt and quench of 2 cells with the learned potential PET-MAD, 64 runs (163 atoms): 2,509 to 5,820 s each on 4 vCPUs (AMD EPYC, Intel Xeon).", "r²SCAN relaxation, 128 runs (163 atoms): 96 to 949 s each on 16 vCPUs (AMD EPYC, Intel Xeon).", "HSE06 single point, 4 runs (163 atoms): 372 to 1,101 s each on 16 vCPUs (AMD EPYC, Intel Xeon)."]}